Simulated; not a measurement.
{"step": "Rh(acac)(CO)2* → Rh(acac)(CO)* + CO*", "covered_by": "B*, 37 in the cell, or 23.5 a nm²", "abbreviations": {"acac": "acetylacetonate, C5H7O2"}, "face": "Rh(111)", "about": "Part of a network of reactions for the thermal atomic layer deposition of Rh on itself. The slab was cut from the crystal at rev-vdW-DF2's lattice (a = 3.811 Å), and is 6.6 Å thick, with its lowest 50% of atoms held. In rev-vdW-DF2's tests of this slab with Cl, CO and an adatom, a finer k-mesh than the energies' moved an energy of adsorption by up to 0.01 eV (0.6%), a wider cell (where the site was the same) by 0.04 eV (2.1%), and more held layers by 0.06 eV (3.0%), where the percentages are of those energies' mean size. The clean slab has no moment in rev-vdW-DF2, but r²SCAN+rVV10 has a magnetic state that is 3 meV an atom lower, which isn't used.", "method": "Plane-wave PAW DFT in our DFT code. rev-vdW-DF2 made the structures and vibrations, from starts that learned potentials proposed, and r²SCAN+rVV10, optB88-vdW and RPBE are single points on those structures. optB88-vdW is close kin to rev-vdW-DF2, so their agreement shows little. RPBE has no dispersion, so it binds large fragments too weakly, to the slab and to each other. A star marks what is adsorbed. Energies are electronic, with no zero-point energy unless they say so. PET-MAD ran with D3 dispersion. The slab is Rh100, with its lowest 50 atoms held, in a cell of 1.57 nm² by 25 Å, with a dipole correction. Its k-mesh is 2×2 shifted for structures and 3×3 for energies, which are extrapolated from a Gaussian smearing of 0.2 eV. Each energy had a search for lower electronic states. rev-vdW-DF2's also tested for a magnet, and the other methods have spin only where it found one. In a bond or a structure the slab's atoms are marked (s) and the layer's (l), and z is from the slab's highest atom under the layer alone. Atoms count as bonded within 1.22 times the sum of their covalent radii plus 0.1 Å, and hollows of different stacking aren't told apart. Wavenumbers are with the slab held still, so by the reduced mass the stretch of a bond to one of its atoms is too low, by up to about half where that atom is much the lighter. The layer is held still too, so the stretch of a heavy atom's bond to one of its light atoms can be several times too low. The layer serves as the surface. Its atoms stay near their places in the lowest arrangement found in which all touch the slab, and none of the slab's moves by over about 1.8 Å. Each energy is taken against that layer alone. Whatever the equation names is added to the whole layer. Whether such a layer would form, or last at a process's temperature, isn't tested here. Each reactant and product is at its lowest found, in a cell of its own with the whole layer.", "the_layer_alone_in_rev-vdW-DF2": {"copies_by_their_bonds": {"B to 3 Rh": 19, "B to 2 Rh": 11, "B to 1 Rh": 7}, "contacts_of_bonding_length_between_copies": {"B–B": 61}}, "search": "The learned potential PET-MAD began 18 scans and 40 guesses with the bonds half made, and refined the lowest. DFT tried 1 of its lowest paths, and a lower one may exist. Moves between sites are taken to be faster than the step.", "known_errors": ["Against 15 barriers of small molecules on Ru, Rh, Ir and NiAl, derived from measurements (three are those of functionals that match molecular beams, one of them RPBE), the mean absolute error was 0.41 eV (46% of the mean size) in rev-vdW-DF2, 0.50 (55%) in r²SCAN+rVV10, 0.35 (39%) in optB88-vdW and 0.16 (18%) in RPBE. On average rev-vdW-DF2 put the 7 from the gas 0.56 eV (77%) too low, the 5 splittings on the surface 0.29 eV (31%) too low and the 3 recombinations 0.28 eV (22%) too high. In rev-vdW-DF2, 29 differences between them of over 0.2 eV (0.87 on average) were 58% off, and 86% had the right sign. So rev-vdW-DF2 missed our pass mark (0.2 eV and 25%, with differences under 50% off and 85% right in sign). RPBE met it. Trends between faces are barely tested. No measured case had a halogen, a precursor or a large ligand, or was on Mo or a silicide.", "In all 26 whole reactions that were checked against tabulated enthalpies (of metal halides, carbonyls and RuO₄), all four methods put the way from the gaseous precursor to the film too far uphill, by a mean 1.6 to 1.9 eV a molecule (47% to 57% of the mean size). Their spread doesn't show this error, and how it's shared among the steps is unknown.", "That check is of clean faces. Among spectators only two values were checked, water's binding among O on Ru and CO's barrier to burning among O on Rh (with 0.44 of a layer, against the measured 0.5), and the mean absolute error was 0.18 eV (20% of the mean size) in rev-vdW-DF2, 0.33 (37%) in r²SCAN+rVV10, 0.18 (21%) in optB88-vdW and 0.27 (30%) in RPBE. These are too few for a pass.", "A lower arrangement may exist. A fragment that is no step's reactant has seldom had such a start.", "Of 161 random states and tops on covered faces, a search twice as long from another seed found one lower by over 0.1 eV for 29 (18%), by 1.12 eV at most, and only a higher one for 25. It found one for 1 of the 2 that had none.", "In 14 random cases with no spin in the narrower cells, VASP's r²SCAN+rVV10 gave the saddles' heights over their two ends within 0.008 eV of this program's on average (1.0% of their mean size), and 0.04 eV at worst."], "outcome": "On the lowest proposed path DFT couldn't converge this step's saddle, so the barrier is only an estimate, which may be too high or too low. The top is no stationary point: DFT relaxed it with its reacting coordinates held where PET-MAD's path was highest, and with springs on any other bond within the adsorbate that was about to part. ", "top_above_the_reactants_eV": {"clean": {"rev-vdW-DF2": 0.24, "r²SCAN+rVV10": 0.23, "optB88-vdW": 0.25, "RPBE": 0.24}}, "top_above_the_free_molecule_eV": {"clean": {"rev-vdW-DF2": -3.03, "r²SCAN+rVV10": -3.71, "optB88-vdW": -3.02, "RPBE": -0.44}}, "in_rev-vdW-DF2": {"apart": {"Rh(acac)(CO)2*": "Rh to 1 B; C to 1 B (×3); O to 1 B (×2)"}, "at_the_top": {"bonds_to_the_slab_Å": {"Rh1–B(l)": [2.12, 2.13], "C6–B(l)": [1.63], "O7–B(l)": [1.4], "C8–B(l)": [1.67], "C18–B(l)": [1.51]}, "own_bonds_Å": {"C2–C6": 1.52, "Rh1–O7": 2.16, "C6–O7": 1.49, "C6–C8": 1.55, "C8–C10": 1.5, "C10–C11": 1.5, "Rh1–O15": 2.22, "C10–O15": 1.25, "Rh1–C16": 1.81, "C16–O17": 1.16, "C18–O19": 1.15}, "bader_charge_e": -1.95, "bader_charges_e": {"Rh1": 0.43, "C2": 0.02, "C6": -0.11, "O7": -1.3, "C8": -0.43, "C10": 0.87, "C11": -0.0, "O15": -1.12, "C16": 0.98, "O17": -1.1, "C18": 0.68, "O19": -1.06}, "work_function_eV": {"the_layer_alone": 5.3, "with_it": 4.53}, "wavenumbers_cm-1": "11i 52 62 71 80 96 106 132 138 162 189 204 224 237 270 281 337 401 431 451 467 472 481 507 521 541 558 682 705 776 823 858 909 972 990 1006 1090 1104 1130 1153 1289 1334 1355 1411 1422 1425 1441 1566 1994 2040 2927 2944 2946 3009 3013 3016 3049", "structure_Å": "Rh1 0.00 0.00 3.48; C2 3.37 -0.49 4.31; H3 4.25 -0.98 4.76; H4 2.59 -0.39 5.08; H5 3.68 0.51 3.98; C6 2.92 -1.32 3.11; O7 1.79 -0.61 2.45; C8 2.38 -2.72 3.49; H9 3.22 -3.31 3.91; C10 1.29 -2.71 4.51; C11 1.08 -3.96 5.32; H12 0.02 -4.24 5.30; H13 1.70 -4.80 4.97; H14 1.34 -3.74 6.37; O15 0.54 -1.74 4.74; C16 -1.25 0.84 4.48; O17 -2.05 1.42 5.08; C18 -2.30 -1.94 3.67; O19 -2.45 -2.49 4.67; B(l) -0.34 1.49 2.00; B(l) -1.38 0.06 1.88; B(l) 4.06 -1.36 1.94; B(l) 1.88 -0.68 1.05; B(l) 1.86 -3.62 2.18; B(l) -2.21 -1.47 2.23"}}, "doubts": ["Some of these results are doubtful; see the notes after them."], "notes_on_the_results": {"doubts": ["Rh(acac)(CO)2* moves an atom of the slab or the layer by 1.36 Å, so it doesn't simply lie on the face as that was cut.", "The top moves an atom of the slab or the layer by 1.84 Å, so it doesn't simply lie on the face as that was cut."]}, "run_times": ["a search for a fragment's layers with the learned potential PET-MAD (137 atoms): 9,647 s on 16 vCPUs (Intel Xeon).", "anneals by molecular dynamics, and relaxations with a learned potential, and not DFT (137 atoms): 132 s on one shared H100.", "relaxations with a learned potential, and not DFT (137 atoms): 2 s on one shared H100.", "rev-vdW-DF2 relaxation of a slab in our DFT code, 5 runs (137 atoms): 223 to 568 s each on 16 vCPUs (AMD EPYC, Intel Xeon).", "rev-vdW-DF2 single point on a slab in our DFT code, with a search for lower electronic states, 4 runs (137 to 156 atoms): 209 to 3,332 s each on 16 vCPUs (AMD EPYC, Intel Xeon).", "a search for a fragment's poses with the learned potential PET-MAD (156 atoms): 4,148 s on 16 vCPUs (Intel Xeon).", "a search for a step's saddles with the learned potential PET-MAD (156 atoms): 3,176 s on 16 vCPUs (AMD EPYC).", "rev-vdW-DF2 search for a saddle and its ends in our DFT code, with the learned potential PET-MAD choosing the steps (156 atoms): 12,495 s on 16 vCPUs (Intel Xeon).", "r²SCAN+rVV10 single point on a slab in our DFT code, with a search for lower electronic states, 2 runs (137 to 156 atoms): 368 to 540 s each on 16 vCPUs (AMD EPYC).", "optB88-vdW single point on a slab in our DFT code, with a search for lower electronic states, 2 runs (137 to 156 atoms): 296 to 504 s each on 16 vCPUs (Intel Xeon).", "RPBE single point on a slab in our DFT code, with a search for lower electronic states, 2 runs (137 to 156 atoms): 196 to 230 s each on 16 vCPUs (Intel Xeon).", "rev-vdW-DF2 force constants of an adsorbate by finite differences in our DFT code, 4 runs (156 atoms): 1,568 to 4,158 s each on 16 vCPUs (AMD EPYC, Intel Xeon)."]}